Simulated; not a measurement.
{"formula": "Sr3MgZn2", "space_group": "P4/mmm", "property": "relaxed structure and formation energy", "method": {"name": "r²SCAN", "program": "dft", "known_error": "On alloys and other crystals with few anions or none in our tests, it missed measured formation enthalpies by 0.05 eV per atom and volumes by 1.5% on average. Its competing phases and elements may have used any of our builds. Put on one zero, their energies agreed within 0.13 meV per atom in nine of ten, but about one magnetic run in fifty ended in another state."}, "notes": ["A learned potential took the relaxation's first steps, and DFT finished it. No distortion of lower symmetry was looked for, except any that an order of spins or orbitals brings, so the crystal may be unstable against one.", "The hull is built from a list of measured and predicted phases of these elements, in the same method. Most of those were relaxed by a learned potential and then loosely by DFT, which in a few left the potential's cell as it was.", "The states at the Fermi level are averaged over about 0.1 eV.", "A label such as Sr1 counts that element's sites, in the structure's order.", "The formation energy is relative to fcc Sr (ferromagnetic in r²SCAN, unlike the real metal; the moments lower that metal by about 8 meV per Sr atom), hcp Mg and hcp Zn.", "Our list of phases has no other structure of this formula, so none was compared."], "structure": {"cell": {"a": 3.915, "c": 12.399}, "sites": [["Sr", "1a", 0, 0, 0], ["Sr", "2g", 0, 0, 0.3093], ["Mg", "1d", 0.5, 0.5, 0.5], ["Zn", "2h", 0.5, 0.5, 0.159]], "relaxed_in": "r²SCAN", "before_relaxation": {"source": "a calculated one from the Alexandria database", "space_group": "P4/mmm", "cell": {"a": 3.951, "c": 12.255}, "sites": [["Sr", "1a", 0, 0, 0], ["Sr", "2g", 0, 0, 0.3142], ["Mg", "1d", 0.5, 0.5, 0.5], ["Zn", "2h", 0.5, 0.5, 0.1612]]}}, "values": {"formation_energy_eV_per_atom": -0.122, "energy_above_hull_meV_per_atom": 39, "cohesive_energy_eV_per_atom": 1.8, "band_gap_eV": 0.0, "states_at_fermi_level_per_eV_per_atom": 0.71, "unenhanced_sommerfeld_coefficient_mJ_per_K2_per_mol_of_atoms": 1.68, "density_g_per_cm3": 3.65, "volume_Å3_per_atom": 31.67, "magnetic_order": "none", "dimensions_of_bonding": 3, "is_polar": false, "nearest_neighbours_Å": {"Sr–Zn": 3.34, "Sr–Mg": 3.64}, "neighbours": {"Sr1": "8 Zn at 3.40 Å and 6 Sr (2 at 3.83 and 4 at 3.92 Å)", "Sr2": "4 Zn at 3.34 Å, 4 Mg at 3.64 Å and 5 Sr (1 at 3.83 and 4 at 3.92 Å)", "Mg": "8 Sr at 3.64 Å", "Zn": "8 Sr (4 at 3.34 and 4 at 3.40 Å) [cube]"}, "shortest_distances_of_other_pairs_Å": {"Mg–Mg": 3.92, "Zn–Zn": 3.92}, "lowest_mixture_of_other_formulas": [{"formula": "SrZn", "space_group": "Pnma", "share_of_atoms": 0.667, "formation_energy_eV_per_atom": -0.201, "structure_is_from": "the Materials Project"}, {"formula": "SrMg2", "space_group": "P6_3/mmc", "share_of_atoms": 0.25, "formation_energy_eV_per_atom": -0.111, "structure_is_from": "the Materials Project"}, {"formula": "Sr", "share_of_atoms": 0.083}], "energy_above_that_mixture_meV_per_atom": 39}, "notes_on_the_results": {"notes": ["The relaxed crystal is itself among the listed phases, one from Alexandria.", "No lower state came from starting with parallel spins."]}, "run_times": {"relaxation_and_ground_state": ["The learned potential PET-MAD, first guess at the structure, which DFT may not use (6 atoms): 15 s on 4 vCPUs (AMD EPYC).", "r²SCAN single point, 5 runs (6 atoms): from 7 s (243 k-points, light settings) to 17 s (50 k-points, spin-polarised) on 4 vCPUs (AMD EPYC), summing to 60 s.", "r²SCAN relaxation (6 atoms, 196 k-points, 5 steps): 15 s on 4 vCPUs (AMD EPYC).", "r²SCAN single point with band energies (6 atoms, 256 k-points, bands at 126 k-points): 13 s on 4 vCPUs (AMD EPYC).", "Together these used 6.9 vCPU-minutes."]}}